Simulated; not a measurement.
{"formula": "Ba2BiSbO6", "space_group": "C2/m", "property": "self-trapping of a carrier as a small polaron", "of": {"carrier": "hole"}, "method": {"name": "r²SCAN supercell at one k-point, searched from several distortions in PBEsol, with the carrier's self-interaction avoided by taking its energy from an orbital of the distorted, neutral cell and its forces from a run with a twentieth of it", "program": "VASP 6.6.1, with our DFT code for the permittivities", "known_error": "In 34 cases in oxides and halides, of which only three were free holes, it agreed with measurement on whether a carrier traps itself."}, "notes": ["A starting distortion around a single atom was calculated for O and Bi, and for no other element.", "Only a few of the crystal's bonds and sites were distorted, so a trap elsewhere isn't ruled out.", "The values leave out spin–orbit coupling.", "The remaining notes are on the crystal's structure and ground state.", "With spin–orbit coupling a gap in r²SCAN is usually too narrow, so it needn't be nearer the real one than the gap without."], "values": {"trapping_energy_eV": 0.0}, "structure": {"cell": {"a": 10.465, "b": 6.041, "c": 6.094, "beta": 125.32}, "sites": [["Ba", "4i", 0.2489, 0, 0.7459], ["Bi", "2a", 0, 0, 0], ["Sb", "2d", 0, 0.5, 0.5], ["O", "4i", 0.2692, 0, 0.2141], ["O", "8j", 0.0294, 0.2666, 0.2999]], "relaxed_in": "r²SCAN", "starting_structure": "a measured one from the Crystallography Open Database"}, "ground_state": {"method": "r²SCAN", "program": "our DFT code", "energy_above_hull_meV_per_atom": 0, "magnetic_order": "none"}, "notes_on_the_results": {"notes": ["The supercell has 60 atoms, and its images lie 10.5 Å apart. In that cell, at one mean-value k-point, away from Γ, VASP relaxed four starting distortions with PBEsol, in which none bound the hole, and then the likeliest of them with r²SCAN. In r²SCAN, at that k-point, the undistorted cell's highest filled orbital is 73% on O, 21% on Bi and 6% on Sb, counting only what lies within spheres about the atoms.", "No self-trapped hole was found. From the likeliest starting structure it spread too far to count as localised in both functionals, even when the forces that it exerts on the atoms were artificially increased. So the trapping energy is given as 0. A large polaron, wider than the cell, isn't ruled out.", "The remaining notes are on the crystal's structure and ground state.", "Without spin–orbit coupling, a wide gap in r²SCAN of an oxide of Bi is typically within about 10% of the measured edge of absorption."]}, "run_times": {"this_property": ["Our DFT code, r²SCAN single point (10 atoms, 4×4×4 k-mesh): 8 s on 4 vCPUs (AMD EPYC).", "Our DFT code, r²SCAN DFPT Γ-point phonons, permittivity and Born charges with their ground state (10 atoms, 4×4×4 k-mesh, further k-points of its own for the field's response): 22 s on 16 vCPUs (AMD EPYC).", "pydefect, finite-size charge corrections, 3 runs: 2 to 3 s each on 4 vCPUs (AMD EPYC), summing to 7 s."]}}